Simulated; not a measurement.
{"formula": "K3Y3TeS8", "space_group": "R-3m", "property": "effective masses", "method": {"name": "r²SCAN+rVV10 without spin–orbit coupling or phonons, as the bare bands' conductivity masses, averaged over each edge's carriers at 300 K", "program": "The DFT code and BoltzTraP2 26.3.1", "known_error": "In our tests against HSE06 with spin–orbit coupling, r²SCAN's mean masses were 8% off for the electrons of 12 semiconductors and 13% off for the holes of nine, which were mostly too light."}, "notes": ["A carrier's mass is the harmonic mean over directions.", "The distance to the next band is the least at one k-point, among the states within 0.1 eV of the edge.", "Spin–orbit coupling on its heavy atoms can change the masses markedly.", "Coordinates of k are in the reciprocal axes of the conventional cell.", "The remaining notes are on the crystal's structure and ground state.", "The gap in r²SCAN+rVV10 is typically 20 to 30% too narrow, by our tests."], "caution": "Some of these results are doubtful; see the notes after them.", "values": {"electron_mass_mₑ": 0.51, "electron_masses_by_direction_mₑ": {"in the ab plane": 0.39, "along c": 1.3}, "electron_density_of_states_mass_mₑ": 1.4, "effective_density_of_conduction_states_at_300_K_per_cm3": 4.1e+19, "conduction_bottom_at": "zone-boundary point k = (0.5, 0, 0.5)", "distance_to_the_next_conduction_band_eV": 0.6, "hole_mass_mₑ": 1.2, "hole_masses_by_direction_mₑ": {"in the ab plane": 0.82, "along c": 7.6}, "hole_density_of_states_mass_mₑ": 5.3, "effective_density_of_valence_states_at_300_K_per_cm3": 3e+20, "valence_top_at": "near k = (0.25, 0.37, 0.99)", "distance_to_the_next_valence_band_eV": 0.65}, "structure": {"cell": {"a": 7.959, "c": 22.087}, "sites": [["K", "9d", 0.5, 0, 0.5], ["Y", "9e", 0.5, 0, 0], ["Te", "3a", 0, 0, 0], ["S", "6c", 0, 0, 0.2658], ["S", "18h", 0.1627, 0.8373, 0.0666]], "relaxed_in": "r²SCAN+rVV10", "starting_structure": "a calculated one from the Alexandria database"}, "ground_state": {"method": "r²SCAN+rVV10", "program": "dft", "energy_above_hull_meV_per_atom": 12, "magnetic_order": "none"}, "notes_on_the_results": {"notes": ["HSE06 puts the conduction bottom at zone-boundary point k = (0, 0, 1.5), so the electrons' masses may differ from these."]}, "run_times": {"this_property": ["r²SCAN+rVV10 single point with band energies, 5 runs (15 atoms, 25 k-points): from 5 s (bands at 24 k-points) to 35 s (bands at 320 k-points) on 16 vCPUs, summing to 1.9 min.", "r²SCAN+rVV10 single point with band energies (15 atoms, 25 k-points, bands at 1 k-point): 8 s on 4 vCPUs (Intel Xeon).", "BoltzTraP2, band interpolation and Boltzmann transport (15 atoms, 2 bands, 375 irreducible k-points): 3 s on 4 vCPUs (AMD EPYC).", "Together these used 32 vCPU-minutes."]}}